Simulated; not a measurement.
{"formula": "MnGa2F6", "space_group": "C2/c", "property": "orbital make-up of the electronic states", "method": {"name": "r²SCAN+U (U = 1.7 eV on Mn), with Löwdin's projections of the states", "program": "our DFT code", "known_error": "In our tests on eleven compounds of Cr to Ni, VASP's U, which acts on other orbitals than our DFT code's, gave the d states 1 to 9 points more of the valence edge, in one made the lowest empty state another band's, and moved the d states' centre up by up to 0.4 eV and the anion's p down by up to 0.6 in the five where those were compared, while another choice of orbitals often changes a share by 10 to 60% of itself."}, "notes": ["Our DFT code projects the states on free atoms' orbitals, made orthogonal by Löwdin's method, and our own script averages over energy, so counts and shares are approximate.", "A shell's centre is the mean energy of the middle 80% of its filled states, over all its element's atoms, and its marks are the means around their 10% and 90% points. Its count includes its share of the bonds, so a formally empty shell has one too.", "What a shell has below the lowest energy that is counted, as in the 2s bands of N, O and F, is left out, so its count can be short.", "Energies are from the valence-band top, and states are counted down to −12 eV, or −17 for Ga 4s. A shell may have gaps between its marks, so its centre is a mean and needn't be a level. Weight in a distant band can pull a mark far out, and the centre too.", "The U lowers the filled states of the shell that it acts on and raises the empty ones, so these figures depend on its size.", "The shares of the highest filled and the lowest empty state are means over any states that are degenerate with them. Those within 0.3 eV can differ, since a flatter band nearby can outweigh that state.", "The rest of the states lies in shells that aren't named, such as most elements' outer s, or in no orbital, as between the atoms. Most metals' empty p shells aren't projected on, so their neighbours' counts and shares take in part of that weight.", "The remaining notes are on the crystal's structure and ground state.", "In our tests on five chlorides and bromides, the gap in r²SCAN with a U was up to 1.5 eV too narrow. We have tested no fluoride, whose gap may be several eV too narrow.", "r²SCAN+U can choose the wrong magnetic order, or give one to a crystal that really has none."], "values": {"filled_shells": {"Mn 3d": {"electrons_per_atom": 5.1, "centre_eV": -1.45, "lower_mark_eV": -4.8, "upper_mark_eV": -0.1}, "Ga 4s": {"electrons_per_atom": 0.7, "centre_eV": -4.93, "lower_mark_eV": -7.4, "upper_mark_eV": -1.4}, "Ga 4p": {"electrons_per_atom": 0.9, "centre_eV": -3.75, "lower_mark_eV": -5.8, "upper_mark_eV": -1.3}, "F 2p": {"electrons_per_atom": 5.6, "centre_eV": -4.14, "lower_mark_eV": -6.1, "upper_mark_eV": -2.9}}, "shares_within_0.3_eV_of_the_valence_band_top_percent": {"Mn 3d": 70, "F 2p": 23, "Ga 4p": 3, "Ga 4s": 1, "the rest": 3}, "shares_within_0.3_eV_of_the_conduction_band_bottom_percent": {"Ga 4s": 32, "Ga 4p": 32, "F 2p": 10, "Mn 3d": 2, "the rest": 24}, "shares_of_the_highest_filled_state_percent": {"Mn 3d": 66, "F 2p": 25, "Ga 4p": 5, "Ga 4s": 2, "the rest": 3}, "shares_of_the_lowest_empty_state_percent": {"Ga 4p": 34, "Ga 4s": 30, "F 2p": 9, "Mn 3d": 2, "the rest": 25}}, "structure": {"cell": {"a": 10.929, "b": 7.982, "c": 6.862, "beta": 116.13}, "sites": [["Mn", "4e", 0, 0.2355, 0.25], ["Ga", "8f", 0.2125, 0.1708, 0.8358], ["F", "8f", 0.0713, 0.2527, 0.5903], ["F", "8f", 0.1428, 0.0415, 0.3032], ["F", "8f", 0.1608, 0.3851, 0.2614]], "relaxed_in": "r²SCAN+U (U = 1.7 eV on Mn)", "starting_structure": "a calculated one from the Alexandria database"}, "ground_state": {"method": "r²SCAN+U", "program": "our DFT code", "energy_above_hull_meV_per_atom": 30, "magnetic_order": "antiferromagnetic"}, "run_times": {"this_property": ["Our DFT code, r²SCAN+U single point with density of states (36 atoms, 48 k-points, 378-point k-mesh for the density of states, spin-polarised): 11 min on 16 vCPUs (AMD EPYC)."]}}